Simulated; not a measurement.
{"formula": "MgNbVO6", "space_group": "P4_2nm", "property": "electric field gradients and quadrupole couplings", "method": {"name": "r²SCAN", "program": "dft", "known_error": "In our tests on 74 crystals, 83 quadrupole couplings of various elements lay typically 10% from the measured ones, and within 25% four times in five, though small ones can be far off."}, "notes": ["The gradients are for atoms at rest. Vzz is the tensor's principal value of largest size. A coupling is the size of eQVzz/h, for the isotope's tabulated quadrupole moment Q (Stone, IAEA, INDC(NDS)-0833, 2021). A site's number counts its element's sites in the structure's order.", "The remaining notes are on the crystal's structure and ground state.", "The gap in r²SCAN is typically 20 to 30% too narrow, by our tests."], "structure": {"cell": {"a": 4.641, "c": 8.901}, "sites": [["Mg", "2a", 0, 0, 0], ["Nb", "2a", 0, 0, 0.3316], ["V", "2a", 0, 0, 0.6673], ["O", "4c", 0.1865, 0.1865, 0.5166], ["O", "4c", 0.198, 0.198, 0.824], ["O", "4c", 0.2104, 0.2104, 0.1809]], "relaxed_in": "r²SCAN", "starting_structure": "a calculated one from the Alexandria database"}, "values": {"sites": {"Mg": {"Vzz_1e21_V_per_m2": 0.26, "asymmetry": 0.51, "isotope": "25Mg", "quadrupole_coupling_size_MHz": 1.27, "highest_NQR_line_MHz": 0.366}, "Nb": {"Vzz_1e21_V_per_m2": -2.91, "asymmetry": 0.39, "Vzz_axis": "at right angles to c (towards a neighbouring O)", "isotope": "93Nb", "quadrupole_coupling_size_MHz": 22.5, "highest_NQR_line_MHz": 3.71}, "V": {"Vzz_1e21_V_per_m2": 2.55, "asymmetry": 0.32, "isotope": "51V", "quadrupole_coupling_size_MHz": 3.21, "highest_NQR_line_MHz": 0.68}, "O1": {"Vzz_1e21_V_per_m2": 1.0, "asymmetry": 0.2, "isotope": "17O", "quadrupole_coupling_size_MHz": 0.616, "highest_NQR_line_MHz": 0.183}, "O2": {"Vzz_1e21_V_per_m2": 2.38, "asymmetry": 0.7, "isotope": "17O", "quadrupole_coupling_size_MHz": 1.48, "highest_NQR_line_MHz": 0.41}, "O3": {"Vzz_1e21_V_per_m2": 3.82, "asymmetry": 0.72, "isotope": "17O", "quadrupole_coupling_size_MHz": 2.37, "highest_NQR_line_MHz": 0.656}}}, "ground_state": {"method": "r²SCAN", "program": "dft", "energy_above_hull_meV_per_atom": 101, "magnetic_order": "none"}, "notes_on_the_results": {"notes": ["By Löwdin's projections, Nb's d orbitals hold 3.00 electrons, and dxy + dx²−y² − (dxz + dyz)/2 − dz² is −0.07, with z along the axis of Vzz. These counts move charge from anions to cations, so they compare only between sites with like neighbours, and to about 0.03 electron. A positive imbalance makes Vzz more positive, but uneven p orbitals, which aren't counted, often outweigh it."]}, "run_times": {"this_property": ["r²SCAN single point with electric field gradients (18 atoms, 192 k-points): 18 s on 4 vCPUs (AMD EPYC).", "r²SCAN single point (18 atoms, 192 k-points): 26 s on 4 vCPUs (AMD EPYC).", "Together these used 2.9 vCPU-minutes."]}}